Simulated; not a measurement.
{"material": "amorphous Si₀.₉Dy₀.₁O₁.₁₉N₀.₅₁ on 4H-SiC", "family": "amorphous insulators on GaN and silicon carbide", "design": {"channel": "4H-SiC", "host": "Si", "guest": "Dy", "share": 0.1, "nitrogen": 0.3}, "what": "one periodic stack of amorphous Si₀.₉Dy₀.₁O₁.₁₉N₀.₅₁ and 4H-SiC(0001), with two interfaces", "formula": "Dy4C120H24N24O56Si157", "method": "Quenched from the melt with the learned potential PET-MAD, and partly relaxed in r²SCAN (our DFT code) with the channel's inner planes held. The barriers use this stack's line-up, HSE06 edges for the channel, and dielectric-dependent PBE0 edges for the vibrating glass. The channel is two mirrored halves, whose backs are capped with hydrogen and face each other across a gap.", "check_against_measurements": {"summary": "Barriers for holes were compared with 18 photoemission values from three groups, mostly of simple oxides on GaN. A change of insulator within one group's values was 0.63 eV off, against 1.03 eV for predicting no change, but among the metal oxides alone it was hardly better than predicting no change. Barriers for electrons failed the same check (1.6 eV off, no better than no change), and oxynitrides, the interface's own dipole and the other properties are unchecked.", "properties": {"barrier for holes": {"bar": "missed, with an error in a change of 0.63 eV, where 0.5 was allowed and predicting no change gives 1.03", "least_change_taken_as_resolved": "0.65 eV"}}, "failed": {"barrier for electrons": "an error in a change of 1.63 eV, against a bar of 0.50 and 1.60 for predicting no change"}}, "known_limit": "Against 12 measured cases on GaN and SiC, ten of this method's conduction edges were within about 0.8 eV, as often high as low. MgO's was about 3 eV too low, and that of an oxide of Al and Ti 1.5 eV too high. So a change in the barrier for electrons between insulators was no better than predicting none. Where our DFT code holds a lanthanide's 4f shell in the core, it uses pslibrary's PAW files with an added f projector. That projector was set by agreement with VASP, so a repeat in VASP isn't wholly independent.", "caveats": ["The learned potential treated Dy as Y. DFT has Dy with its 4f shell in the core, so the edges leave out any 4f levels.", "By our own rule, a cell is partly crystallised if its cations' strongest Bragg peak is over half a perfect crystal's. Glassy ones have 0.15 to 0.4 of it, and some lie between.", "The hybrid's gaps of these glasses can miss those of real films by about 2 eV either way. Silica's is 9.9 eV against a measured 8.9 (Afanas'ev and Stesmans, 2000), and MgO's barriers on GaN are 2.3 eV for holes and 0.1 for electrons, against a measured 1.2 and 2.8 (Supardan and colleagues, 2019)."], "against_photoemission": "This very pair wasn't compared. In the check's SiO₂ on 4H-SiC, the insulator's conduction edge over the channel's valence edge is 0.13 eV above one group's measured value, and the barrier for holes is 0.88 eV above one group's measured value. Nitrogen moves the valence edge, and this design may miss by another amount.", "quench_ps": 13.8, "partly_crystallised": false, "strongest_bragg_peak_of_the_cations": 0.221, "barriers_ev": {"electrons": 2.289, "holes": 1.428}, "r2scan_gap_at_one_k_point_ev": 2.037, "largest_force_left_ev_angstrom": 0.076, "structure_from_learned_potential": {"lattice_angstrom": [[9.228, 5.328, 0.0], [-9.228, 5.328, 0.0], [0.0, 0.0, 46.01]], "sites_fractional": [["Si", 0.9896, 0.4986, 0.5946], ["Si", 0.163, 0.835, 0.5951], ["Si", 0.9987, 0.0015, 0.5941], ["Si", 0.1604, 0.3285, 0.5957], ["Si", 0.3205, 0.6641, 0.6007], ["Si", 0.3339, 0.1674, 0.5952], ["Si", 0.4965, 0.4975, 0.5955], ["Si", 0.664, 0.8327, 0.5961], ["Si", 0.5054, 0.0025, 0.5973], ["Si", 0.6664, 0.3372, 0.5935], ["Si", 0.8351, 0.6715, 0.5948], ["Si", 0.8352, 0.1683, 0.5956], ["C", 0.1631, 0.6676, 0.5826], ["C", 0.3364, 0.0005, 0.5836], ["C", 0.1674, 0.1666, 0.5815], ["C", 0.3287, 0.5009, 0.5847], ["C", 0.4938, 0.83, 0.5844], ["C", 0.4966, 0.333, 0.5804], ["C", 0.6637, 0.6666, 0.5831], ["C", 0.8302, 0.999, 0.5814], ["C", 0.6679, 0.1679, 0.5825], ["C", 0.8282, 0.5035, 0.5802], ["C", 0.9999, 0.8364, 0.5803], ["C", 0.9982, 0.3327, 0.5814], ["Si", 0.1667, 0.667, 0.5415], ["Si", 0.3344, 0.0001, 0.5413], ["Si", 0.1671, 0.1669, 0.5406], ["Si", 0.3321, 0.5007, 0.542], ["Si", 0.4978, 0.8321, 0.542], ["Si", 0.4991, 0.3334, 0.5402], ["Si", 0.6662, 0.6667, 0.5412], ["Si", 0.8326, 0.9997, 0.5407], ["Si", 0.6671, 0.1665, 0.541], ["Si", 0.8326, 0.501, 0.5402], ["Si", 1.0, 0.8337, 0.5402], ["Si", 0.9996, 0.3328, 0.5408], ["C", 0.1667, 0.5, 0.5273], ["C", 0.3333, 0.8333, 0.5273], ["C", 0.1667, 1.0, 0.5273], ["C", 0.3333, 0.3333, 0.5273], ["C", 0.5, 0.6667, 0.5273], ["C", 0.5, 0.1667, 0.5273], ["C", 0.6667, 0.5, 0.5273], ["C", 0.8333, 0.8333, 0.5273], ["C", 0.6667, 1.0, 0.5273], ["C", 0.8333, 0.3333, 0.5273], ["C", 0.0, 0.6667, 0.5273], ["C", 0.0, 0.1667, 0.5273], ["Si", 0.1667, 0.5, 0.4862], ["Si", 0.3333, 0.8333, 0.4862], ["Si", 0.1667, 1.0, 0.4862], ["Si", 0.3333, 0.3333, 0.4862], ["Si", 0.5, 0.6667, 0.4862], ["Si", 0.5, 0.1667, 0.4862], ["Si", 0.6667, 0.5, 0.4862], ["Si", 0.8333, 0.8333, 0.4862], ["Si", 0.6667, 1.0, 0.4862], ["Si", 0.8333, 0.3333, 0.4862], ["Si", 0.0, 0.6667, 0.4862], ["Si", 0.0, 0.1667, 0.4862], ["C", 0.1667, 0.6667, 0.4725], ["C", 0.3333, 0.0, 0.4725], ["C", 0.1667, 0.1667, 0.4725], ["C", 0.3333, 0.5, 0.4725], ["C", 0.5, 0.8333, 0.4725], ["C", 0.5, 0.3333, 0.4725], ["C", 0.6667, 0.6667, 0.4725], ["C", 0.8333, 0.0, 0.4725], ["C", 0.6667, 0.1667, 0.4725], ["C", 0.8333, 0.5, 0.4725], ["C", 0.0, 0.8333, 0.4725], ["C", 0.0, 0.3333, 0.4725], ["Si", 0.1667, 0.6667, 0.4314], ["Si", 0.3333, 0.0, 0.4314], ["Si", 0.1667, 0.1667, 0.4314], ["Si", 0.3333, 0.5, 0.4314], ["Si", 0.5, 0.8333, 0.4314], ["Si", 0.5, 0.3333, 0.4314], ["Si", 0.6667, 0.6667, 0.4314], ["Si", 0.8333, 0.0, 0.4314], ["Si", 0.6667, 0.1667, 0.4314], ["Si", 0.8333, 0.5, 0.4314], ["Si", 0.0, 0.8333, 0.4314], ["Si", 0.0, 0.3333, 0.4314], ["C", 1.0, 0.5, 0.4179], ["C", 0.1667, 0.8333, 0.4179], ["C", 0.0, 0.0, 0.4179], ["C", 0.1667, 0.3333, 0.4179], ["C", 0.3333, 0.6667, 0.4179], ["C", 0.3333, 0.1667, 0.4179], ["C", 0.5, 0.5, 0.4179], ["C", 0.6667, 0.8333, 0.4179], ["C", 0.5, 1.0, 0.4179], ["C", 0.6667, 0.3333, 0.4179], ["C", 0.8333, 0.6667, 0.4179], ["C", 0.8333, 0.1667, 0.4179], ["Si", 1.0, 0.5, 0.3767], ["Si", 0.1667, 0.8333, 0.3767], ["Si", 0.0, 0.0, 0.3767], ["Si", 0.1667, 0.3333, 0.3767], ["Si", 0.3333, 0.6667, 0.3767], ["Si", 0.3333, 0.1667, 0.3767], ["Si", 0.5, 0.5, 0.3767], ["Si", 0.6667, 0.8333, 0.3767], ["Si", 0.5, 1.0, 0.3767], ["Si", 0.6667, 0.3333, 0.3767], ["Si", 0.8333, 0.6667, 0.3767], ["Si", 0.8333, 0.1667, 0.3767], ["C", 0.1667, 0.6667, 0.363], ["C", 0.3333, 0.0, 0.363], ["C", 0.1667, 0.1667, 0.363], ["C", 0.3333, 0.5, 0.363], ["C", 0.5, 0.8333, 0.363], ["C", 0.5, 0.3333, 0.363], ["C", 0.6667, 0.6667, 0.363], ["C", 0.8333, 0.0, 0.363], ["C", 0.6667, 0.1667, 0.363], ["C", 0.8333, 0.5, 0.363], ["C", 0.0, 0.8333, 0.363], ["C", 0.0, 0.3333, 0.363], ["H", 0.1667, 0.6667, 0.3398], ["H", 0.3333, 0.0, 0.3398], ["H", 0.1667, 0.1667, 0.3398], ["H", 0.3333, 0.5, 0.3398], ["H", 0.5, 0.8333, 0.3398], ["H", 0.5, 0.3333, 0.3398], ["H", 0.6667, 0.6667, 0.3398], ["H", 0.8333, 0.0, 0.3398], ["H", 0.6667, 0.1667, 0.3398], ["H", 0.8333, 0.5, 0.3398], ["H", 0.0, 0.8333, 0.3398], ["H", 0.0, 0.3333, 0.3398], ["Si", 0.0057, 0.5077, 0.004], ["Si", 0.1694, 0.8396, 0.0023], ["Si", 0.0076, 0.005, 0.0004], ["Si", 0.1645, 0.3329, 0.9984], ["Si", 0.3346, 0.6747, 0.9991], ["Si", 0.3396, 0.1751, 0.0023], ["Si", 0.5034, 0.5032, 0.0015], ["Si", 0.6615, 0.8342, 0.0001], ["Si", 0.5031, 0.0058, 0.0005], ["Si", 0.6856, 0.3506, 0.9961], ["Si", 0.8354, 0.6773, 0.0016], ["Si", 0.8368, 0.1685, 0.9993], ["C", 0.1721, 0.6731, 0.0155], ["C", 0.3371, 0.006, 0.0141], ["C", 0.1701, 0.1728, 0.0149], ["C", 0.3328, 0.5032, 0.0113], ["C", 0.4995, 0.8376, 0.0146], ["C", 0.5114, 0.3393, 0.0132], ["C", 0.6666, 0.6719, 0.0149], ["C", 0.8349, 0.0006, 0.0122], ["C", 0.6726, 0.1758, 0.0113], ["C", 0.8391, 0.5097, 0.0143], ["C", 0.0027, 0.8388, 0.0145], ["C", 0.0014, 0.3358, 0.0136], ["Si", 0.1683, 0.6679, 0.0558], ["Si", 0.3341, 0.0009, 0.0551], ["Si", 0.167, 0.168, 0.0552], ["Si", 0.3328, 0.5004, 0.054], ["Si", 0.4994, 0.8335, 0.0551], ["Si", 0.5031, 0.3343, 0.0546], ["Si", 0.6664, 0.6678, 0.0553], ["Si", 0.8334, 0.9999, 0.0543], ["Si", 0.6678, 0.1692, 0.0539], ["Si", 0.8331, 0.5009, 0.0552], ["Si", 0.0002, 0.8342, 0.0553], ["Si", 0.0004, 0.333, 0.0549], ["C", 0.1667, 0.5, 0.0683], ["C", 0.3333, 0.8333, 0.0683], ["C", 0.1667, 1.0, 0.0683], ["C", 0.3333, 0.3333, 0.0683], ["C", 0.5, 0.6667, 0.0683], ["C", 0.5, 0.1667, 0.0683], ["C", 0.6667, 0.5, 0.0683], ["C", 0.8333, 0.8333, 0.0683], ["C", 0.6667, 1.0, 0.0683], ["C", 0.8333, 0.3333, 0.0683], ["C", 0.0, 0.6667, 0.0683], ["C", 0.0, 0.1667, 0.0683], ["Si", 0.1667, 0.5, 0.1094], ["Si", 0.3333, 0.8333, 0.1094], ["Si", 0.1667, 1.0, 0.1094], ["Si", 0.3333, 0.3333, 0.1094], ["Si", 0.5, 0.6667, 0.1094], ["Si", 0.5, 0.1667, 0.1094], ["Si", 0.6667, 0.5, 0.1094], ["Si", 0.8333, 0.8333, 0.1094], ["Si", 0.6667, 1.0, 0.1094], ["Si", 0.8333, 0.3333, 0.1094], ["Si", 0.0, 0.6667, 0.1094], ["Si", 0.0, 0.1667, 0.1094], ["C", 0.1667, 0.6667, 0.1232], ["C", 0.3333, 0.0, 0.1232], ["C", 0.1667, 0.1667, 0.1232], ["C", 0.3333, 0.5, 0.1232], ["C", 0.5, 0.8333, 0.1232], ["C", 0.5, 0.3333, 0.1232], ["C", 0.6667, 0.6667, 0.1232], ["C", 0.8333, 0.0, 0.1232], ["C", 0.6667, 0.1667, 0.1232], ["C", 0.8333, 0.5, 0.1232], ["C", 0.0, 0.8333, 0.1232], ["C", 0.0, 0.3333, 0.1232], ["Si", 0.1667, 0.6667, 0.1642], ["Si", 0.3333, 0.0, 0.1642], ["Si", 0.1667, 0.1667, 0.1642], ["Si", 0.3333, 0.5, 0.1642], ["Si", 0.5, 0.8333, 0.1642], ["Si", 0.5, 0.3333, 0.1642], ["Si", 0.6667, 0.6667, 0.1642], ["Si", 0.8333, 0.0, 0.1642], ["Si", 0.6667, 0.1667, 0.1642], ["Si", 0.8333, 0.5, 0.1642], ["Si", 0.0, 0.8333, 0.1642], ["Si", 0.0, 0.3333, 0.1642], ["C", 1.0, 0.5, 0.1777], ["C", 0.1667, 0.8333, 0.1777], ["C", 0.0, 0.0, 0.1777], ["C", 0.1667, 0.3333, 0.1777], ["C", 0.3333, 0.6667, 0.1777], ["C", 0.3333, 0.1667, 0.1777], ["C", 0.5, 0.5, 0.1777], ["C", 0.6667, 0.8333, 0.1777], ["C", 0.5, 1.0, 0.1777], ["C", 0.6667, 0.3333, 0.1777], ["C", 0.8333, 0.6667, 0.1777], ["C", 0.8333, 0.1667, 0.1777], ["Si", 1.0, 0.5, 0.2189], ["Si", 0.1667, 0.8333, 0.2189], ["Si", 0.0, 0.0, 0.2189], ["Si", 0.1667, 0.3333, 0.2189], ["Si", 0.3333, 0.6667, 0.2189], ["Si", 0.3333, 0.1667, 0.2189], ["Si", 0.5, 0.5, 0.2189], ["Si", 0.6667, 0.8333, 0.2189], ["Si", 0.5, 1.0, 0.2189], ["Si", 0.6667, 0.3333, 0.2189], ["Si", 0.8333, 0.6667, 0.2189], ["Si", 0.8333, 0.1667, 0.2189], ["C", 0.1667, 0.6667, 0.2326], ["C", 0.3333, 0.0, 0.2326], ["C", 0.1667, 0.1667, 0.2326], ["C", 0.3333, 0.5, 0.2326], ["C", 0.5, 0.8333, 0.2326], ["C", 0.5, 0.3333, 0.2326], ["C", 0.6667, 0.6667, 0.2326], ["C", 0.8333, 0.0, 0.2326], ["C", 0.6667, 0.1667, 0.2326], ["C", 0.8333, 0.5, 0.2326], ["C", 0.0, 0.8333, 0.2326], ["C", 0.0, 0.3333, 0.2326], ["H", 0.1667, 0.6667, 0.2559], ["H", 0.3333, 0.0, 0.2559], ["H", 0.1667, 0.1667, 0.2559], ["H", 0.3333, 0.5, 0.2559], ["H", 0.5, 0.8333, 0.2559], ["H", 0.5, 0.3333, 0.2559], ["H", 0.6667, 0.6667, 0.2559], ["H", 0.8333, 0.0, 0.2559], ["H", 0.6667, 0.1667, 0.2559], ["H", 0.8333, 0.5, 0.2559], ["H", 0.0, 0.8333, 0.2559], ["H", 0.0, 0.3333, 0.2559], ["O", 0.6835, 0.6159, 0.8166], ["N", 0.9564, 0.4856, 0.6294], ["Si", 0.3487, 0.5668, 0.7703], ["O", 0.7127, 0.1411, 0.8848], ["N", 0.5699, 0.7972, 0.727], ["Si", 0.2147, 0.9885, 0.758], ["Si", 0.655, 0.4672, 0.6935], ["O", 0.024, 0.9969, 0.8779], ["N", 0.1272, 0.6696, 0.6793], ["O", 0.4621, 0.9544, 0.7681], ["Si", 0.9818, 0.2509, 0.941], ["N", 0.838, 0.1436, 0.6337], ["O", 0.847, 0.1699, 0.9637], ["O", 0.2145, 0.1464, 0.9183], ["Si", 0.7027, 0.2535, 0.7306], ["Si", 0.2061, 0.419, 0.8541], ["Dy", 0.8382, 0.336, 0.863], ["Si", 0.5057, 0.3333, 0.6428], ["O", 0.0278, 0.5288, 0.9683], ["O", 0.134, 0.2934, 0.6309], ["N", 0.28, 0.6523, 0.6384], ["O", 0.7365, 0.9092, 0.8829], ["N", 0.0439, 0.3679, 0.8381], ["O", 0.9873, 0.1634, 0.9129], ["O", 0.4098, 0.8686, 0.6871], ["N", 0.2081, 0.2763, 0.8683], ["Si", 0.4994, 0.8503, 0.9497], ["N", 0.6719, 0.2424, 0.7689], ["Si", 0.6748, 0.5374, 0.9515], ["N", 0.8539, 0.9975, 0.7361], ["O", 0.5877, 0.576, 0.6965], ["N", 0.5631, 0.0929, 0.7168], ["Si", 0.6814, 0.9994, 0.6455], ["O", 0.8185, 0.563, 0.6789], ["Si", 0.9814, 0.6812, 0.6908], ["O", 0.8578, 0.71, 0.6297], ["O", 0.8374, 0.7247, 0.8803], ["O", 0.5394, 0.0105, 0.6343], ["O", 0.6615, 0.8483, 0.6324], ["O", 0.9483, 0.3649, 0.9241], ["O", 0.0861, 0.4223, 0.6728], ["Si", 0.028, 0.3226, 0.7003], ["O", 0.8189, 0.4785, 0.9003], ["Si", 0.7213, 0.7834, 0.8153], ["Si", 0.1834, 0.1594, 0.9518], ["Si", 0.798, 0.3889, 0.7902], ["N", 0.0312, 0.1717, 0.7914], ["O", 0.4834, 0.9223, 0.8645], ["N", 0.744, 0.3927, 0.8243], ["O", 0.0701, 0.9935, 0.7657], ["Si", 0.7208, 0.8259, 0.7468], ["N", 0.7036, 0.4182, 0.7254], ["O", 0.5232, 0.5017, 0.9665], ["Si", 0.6211, 0.9684, 0.8864], ["Si", 0.7295, 0.5622, 0.89], ["O", 0.9684, 0.6759, 0.726], ["O", 0.1869, 0.8371, 0.7707], ["O", 0.2851, 0.9965, 0.8458], ["Si", 0.1105, 0.1531, 0.8933], ["O", 0.051, 0.6409, 0.9245], ["O", 0.6465, 0.3357, 0.6285], ["O", 0.1319, 0.3511, 0.7268], ["O", 0.2164, 0.426, 0.787], ["Si", 0.4787, 0.6113, 0.7148], ["Si", 0.8977, 0.4801, 0.9331], ["Dy", 0.2534, 0.1627, 0.8302], ["Si", 0.8138, 0.5818, 0.7431], ["O", 0.6473, 0.5658, 0.9188], ["N", 0.3268, 0.7025, 0.9603], ["N", 0.7323, 0.4107, 0.9573], ["O", 0.4573, 0.3424, 0.8196], ["O", 0.6933, 0.9846, 0.6833], ["N", 0.9928, 0.1547, 0.6839], ["Si", 0.3026, 0.7028, 0.6747], ["Si", 0.8467, 0.0844, 0.706], ["O", 0.0084, 0.8392, 0.6784], ["N", 0.412, 0.5042, 0.7443], ["N", 0.1408, 0.2965, 0.9607], ["N", 0.7701, 0.8725, 0.7826], ["O", 0.4966, 0.4735, 0.6311], ["O", 0.0397, 0.0147, 0.9653], ["Si", 0.5124, 0.1121, 0.783], ["O", 0.258, 0.0574, 0.7259], ["O", 0.2856, 0.671, 0.7608], ["O", 0.8145, 0.682, 0.9662], ["N", 0.0019, 0.0046, 0.6324], ["Si", 0.9319, 0.0218, 0.7723], ["N", 0.3434, 0.7982, 0.8166], ["Si", 0.9981, 0.1531, 0.6468], ["O", 0.6243, 0.8231, 0.965], ["Si", 0.3178, 0.8089, 0.7804], ["O", 0.7432, 0.6868, 0.7426], ["O", 0.358, 0.1825, 0.6316], ["O", 0.4624, 0.6484, 0.7957], ["Si", 0.4295, 0.7017, 0.8275], ["O", 0.505, 0.9922, 0.9651], ["Si", 0.4045, 0.9534, 0.8377], ["Si", 0.6219, 0.4519, 0.8296], ["O", 0.3596, 0.6116, 0.6928], ["O", 0.524, 0.0913, 0.8175], ["O", 0.6202, 0.4627, 0.8654], ["Si", 0.8594, 0.8792, 0.8697], ["O", 0.6037, 0.8082, 0.8332], ["N", 0.3482, 0.5758, 0.8523], ["O", 0.3303, 0.1828, 0.9672], ["O", 0.1473, 0.8551, 0.6305], ["Dy", 0.2345, 0.2735, 0.7519], ["Si", 0.0912, 0.5446, 0.6507], ["Si", 0.5503, 0.9322, 0.7094], ["O", 0.1626, 0.8261, 0.9669], ["Dy", 0.3842, 0.0791, 0.6873], ["O", 0.8398, 0.544, 0.7752], ["Si", 0.0481, 0.3321, 0.8019], ["Si", 0.9997, 0.8514, 0.6434], ["N", 0.8515, 0.2476, 0.7146], ["Si", 0.1584, 0.6856, 0.9523], ["O", 0.8674, 0.8812, 0.8345], ["O", 0.352, 0.1191, 0.7783], ["O", 0.943, 0.3773, 0.7857], ["O", 0.5326, 0.8868, 0.9162], ["N", 0.5188, 0.3142, 0.6784]]}, "structure_after_r2scan": {"lattice_angstrom": [[9.228, 5.328, 0.0], [-9.228, 5.328, 0.0], [0.0, 0.0, 46.01]], "sites_fractional": [["Si", 0.9887, 0.4954, 0.5944], ["Si", 0.1619, 0.8313, 0.595], ["Si", 0.9974, 0.9969, 0.594], ["Si", 0.1591, 0.3242, 0.5957], ["Si", 0.3186, 0.6586, 0.6003], ["Si", 0.3326, 0.1636, 0.5948], ["Si", 0.4954, 0.4932, 0.5957], ["Si", 0.6623, 0.8289, 0.5957], ["Si", 0.5038, 0.9988, 0.5971], ["Si", 0.6655, 0.3338, 0.5934], ["Si", 0.8334, 0.6674, 0.5946], ["Si", 0.8339, 0.1648, 0.5956], ["C", 0.1624, 0.6647, 0.5823], ["C", 0.335, 0.997, 0.5835], ["C", 0.1661, 0.163, 0.5814], ["C", 0.3278, 0.4965, 0.5846], ["C", 0.4925, 0.8267, 0.5841], ["C", 0.4958, 0.3298, 0.5803], ["C", 0.662, 0.663, 0.583], ["C", 0.8294, 0.9958, 0.5813], ["C", 0.6668, 0.1649, 0.5824], ["C", 0.827, 0.5001, 0.58], ["C", 0.9988, 0.8327, 0.5802], ["C", 0.9976, 0.3299, 0.5813], ["Si", 0.1665, 0.6665, 0.5414], ["Si", 0.3343, 0.9993, 0.5413], ["Si", 0.1669, 0.1662, 0.5407], ["Si", 0.3318, 0.4996, 0.542], ["Si", 0.4974, 0.8314, 0.5419], ["Si", 0.499, 0.3329, 0.5402], ["Si", 0.6657, 0.6659, 0.5412], ["Si", 0.8326, 0.9991, 0.5407], ["Si", 0.667, 0.1661, 0.541], ["Si", 0.8322, 0.5004, 0.5402], ["Si", 0.9998, 0.8331, 0.5402], ["Si", 0.9994, 0.3322, 0.5408], ["C", 0.1667, 0.5, 0.5273], ["C", 0.3333, 0.8333, 0.5273], ["C", 0.1667, 1.0, 0.5273], ["C", 0.3333, 0.3333, 0.5273], ["C", 0.5, 0.6667, 0.5273], ["C", 0.5, 0.1667, 0.5273], ["C", 0.6667, 0.5, 0.5273], ["C", 0.8333, 0.8333, 0.5273], ["C", 0.6667, 1.0, 0.5273], ["C", 0.8333, 0.3333, 0.5273], ["C", 0.0, 0.6667, 0.5273], ["C", 0.0, 0.1667, 0.5273], ["Si", 0.1667, 0.5, 0.4862], ["Si", 0.3333, 0.8333, 0.4862], ["Si", 0.1667, 1.0, 0.4862], ["Si", 0.3333, 0.3333, 0.4862], ["Si", 0.5, 0.6667, 0.4862], ["Si", 0.5, 0.1667, 0.4862], ["Si", 0.6667, 0.5, 0.4862], ["Si", 0.8333, 0.8333, 0.4862], ["Si", 0.6667, 1.0, 0.4862], ["Si", 0.8333, 0.3333, 0.4862], ["Si", 0.0, 0.6667, 0.4862], ["Si", 0.0, 0.1667, 0.4862], ["C", 0.1667, 0.6667, 0.4725], ["C", 0.3333, 0.0, 0.4725], ["C", 0.1667, 0.1667, 0.4725], ["C", 0.3333, 0.5, 0.4725], ["C", 0.5, 0.8333, 0.4725], ["C", 0.5, 0.3333, 0.4725], ["C", 0.6667, 0.6667, 0.4725], ["C", 0.8333, 0.0, 0.4725], ["C", 0.6667, 0.1667, 0.4725], ["C", 0.8333, 0.5, 0.4725], ["C", 0.0, 0.8333, 0.4725], ["C", 0.0, 0.3333, 0.4725], ["Si", 0.1667, 0.6667, 0.4314], ["Si", 0.3333, 0.0, 0.4314], ["Si", 0.1667, 0.1667, 0.4314], ["Si", 0.3333, 0.5, 0.4314], ["Si", 0.5, 0.8333, 0.4314], ["Si", 0.5, 0.3333, 0.4314], ["Si", 0.6667, 0.6667, 0.4314], ["Si", 0.8333, 0.0, 0.4314], ["Si", 0.6667, 0.1667, 0.4314], ["Si", 0.8333, 0.5, 0.4314], ["Si", 0.0, 0.8333, 0.4314], ["Si", 0.0, 0.3333, 0.4314], ["C", 1.0, 0.5, 0.4179], ["C", 0.1667, 0.8333, 0.4179], ["C", 0.0, 0.0, 0.4179], ["C", 0.1667, 0.3333, 0.4179], ["C", 0.3333, 0.6667, 0.4179], ["C", 0.3333, 0.1667, 0.4179], ["C", 0.5, 0.5, 0.4179], ["C", 0.6667, 0.8333, 0.4179], ["C", 0.5, 1.0, 0.4179], ["C", 0.6667, 0.3333, 0.4179], ["C", 0.8333, 0.6667, 0.4179], ["C", 0.8333, 0.1667, 0.4179], ["Si", 1.0, 0.5, 0.3767], ["Si", 0.1667, 0.8333, 0.3767], ["Si", 0.0, 0.0, 0.3767], ["Si", 0.1667, 0.3333, 0.3767], ["Si", 0.3333, 0.6667, 0.3767], ["Si", 0.3333, 0.1667, 0.3767], ["Si", 0.5, 0.5, 0.3767], ["Si", 0.6667, 0.8333, 0.3767], ["Si", 0.5, 1.0, 0.3767], ["Si", 0.6667, 0.3333, 0.3767], ["Si", 0.8333, 0.6667, 0.3767], ["Si", 0.8333, 0.1667, 0.3767], ["C", 0.1667, 0.6667, 0.363], ["C", 0.3333, 0.0, 0.363], ["C", 0.1667, 0.1667, 0.363], ["C", 0.3333, 0.5, 0.363], ["C", 0.5, 0.8333, 0.363], ["C", 0.5, 0.3333, 0.363], ["C", 0.6667, 0.6667, 0.363], ["C", 0.8333, 0.0, 0.363], ["C", 0.6667, 0.1667, 0.363], ["C", 0.8333, 0.5, 0.363], ["C", 0.0, 0.8333, 0.363], ["C", 0.0, 0.3333, 0.363], ["H", 0.1667, 0.6667, 0.3398], ["H", 0.3333, 0.0, 0.3398], ["H", 0.1667, 0.1667, 0.3398], ["H", 0.3333, 0.5, 0.3398], ["H", 0.5, 0.8333, 0.3398], ["H", 0.5, 0.3333, 0.3398], ["H", 0.6667, 0.6667, 0.3398], ["H", 0.8333, 0.0, 0.3398], ["H", 0.6667, 0.1667, 0.3398], ["H", 0.8333, 0.5, 0.3398], ["H", 0.0, 0.8333, 0.3398], ["H", 0.0, 0.3333, 0.3398], ["Si", 0.0057, 0.5049, 0.0038], ["Si", 0.1679, 0.8363, 0.0018], ["Si", 0.0069, 0.0022, 0.0003], ["Si", 0.1642, 0.3299, 0.9981], ["Si", 0.3342, 0.6725, 0.9989], ["Si", 0.3389, 0.1721, 0.0021], ["Si", 0.5032, 0.501, 0.0011], ["Si", 0.6612, 0.8321, 0.0], ["Si", 0.5026, 0.0032, 0.0001], ["Si", 0.6849, 0.3475, 0.9959], ["Si", 0.8343, 0.6744, 0.0011], ["Si", 0.8368, 0.166, 0.999], ["C", 0.1715, 0.671, 0.0154], ["C", 0.3363, 0.0032, 0.0138], ["C", 0.1699, 0.1704, 0.0149], ["C", 0.3329, 0.5012, 0.0111], ["C", 0.4994, 0.8359, 0.0146], ["C", 0.5102, 0.3368, 0.0131], ["C", 0.6661, 0.6698, 0.0147], ["C", 0.8348, 0.9987, 0.0122], ["C", 0.6722, 0.1731, 0.0111], ["C", 0.8392, 0.5075, 0.0141], ["C", 0.0017, 0.8361, 0.0143], ["C", 0.0011, 0.3334, 0.0136], ["Si", 0.1683, 0.6677, 0.0556], ["Si", 0.3339, 0.0002, 0.0549], ["Si", 0.1669, 0.1676, 0.0551], ["Si", 0.3327, 0.5, 0.0539], ["Si", 0.4992, 0.833, 0.0549], ["Si", 0.503, 0.3338, 0.0544], ["Si", 0.6664, 0.6675, 0.0551], ["Si", 0.8334, 0.9993, 0.0541], ["Si", 0.6677, 0.1687, 0.0537], ["Si", 0.8332, 0.5007, 0.0549], ["Si", 0.9999, 0.8336, 0.0551], ["Si", 0.0003, 0.3324, 0.0547], ["C", 0.1667, 0.5, 0.0683], ["C", 0.3333, 0.8333, 0.0683], ["C", 0.1667, 1.0, 0.0683], ["C", 0.3333, 0.3333, 0.0683], ["C", 0.5, 0.6667, 0.0683], ["C", 0.5, 0.1667, 0.0683], ["C", 0.6667, 0.5, 0.0683], ["C", 0.8333, 0.8333, 0.0683], ["C", 0.6667, 1.0, 0.0683], ["C", 0.8333, 0.3333, 0.0683], ["C", 0.0, 0.6667, 0.0683], ["C", 0.0, 0.1667, 0.0683], ["Si", 0.1667, 0.5, 0.1094], ["Si", 0.3333, 0.8333, 0.1094], ["Si", 0.1667, 1.0, 0.1094], ["Si", 0.3333, 0.3333, 0.1094], ["Si", 0.5, 0.6667, 0.1094], ["Si", 0.5, 0.1667, 0.1094], ["Si", 0.6667, 0.5, 0.1094], ["Si", 0.8333, 0.8333, 0.1094], ["Si", 0.6667, 1.0, 0.1094], ["Si", 0.8333, 0.3333, 0.1094], ["Si", 0.0, 0.6667, 0.1094], ["Si", 0.0, 0.1667, 0.1094], ["C", 0.1667, 0.6667, 0.1232], ["C", 0.3333, 0.0, 0.1232], ["C", 0.1667, 0.1667, 0.1232], ["C", 0.3333, 0.5, 0.1232], ["C", 0.5, 0.8333, 0.1232], ["C", 0.5, 0.3333, 0.1232], ["C", 0.6667, 0.6667, 0.1232], ["C", 0.8333, 0.0, 0.1232], ["C", 0.6667, 0.1667, 0.1232], ["C", 0.8333, 0.5, 0.1232], ["C", 0.0, 0.8333, 0.1232], ["C", 0.0, 0.3333, 0.1232], ["Si", 0.1667, 0.6667, 0.1642], ["Si", 0.3333, 0.0, 0.1642], ["Si", 0.1667, 0.1667, 0.1642], ["Si", 0.3333, 0.5, 0.1642], ["Si", 0.5, 0.8333, 0.1642], ["Si", 0.5, 0.3333, 0.1642], ["Si", 0.6667, 0.6667, 0.1642], ["Si", 0.8333, 0.0, 0.1642], ["Si", 0.6667, 0.1667, 0.1642], ["Si", 0.8333, 0.5, 0.1642], ["Si", 0.0, 0.8333, 0.1642], ["Si", 0.0, 0.3333, 0.1642], ["C", 1.0, 0.5, 0.1777], ["C", 0.1667, 0.8333, 0.1777], ["C", 0.0, 0.0, 0.1777], ["C", 0.1667, 0.3333, 0.1777], ["C", 0.3333, 0.6667, 0.1777], ["C", 0.3333, 0.1667, 0.1777], ["C", 0.5, 0.5, 0.1777], ["C", 0.6667, 0.8333, 0.1777], ["C", 0.5, 1.0, 0.1777], ["C", 0.6667, 0.3333, 0.1777], ["C", 0.8333, 0.6667, 0.1777], ["C", 0.8333, 0.1667, 0.1777], ["Si", 1.0, 0.5, 0.2189], ["Si", 0.1667, 0.8333, 0.2189], ["Si", 0.0, 0.0, 0.2189], ["Si", 0.1667, 0.3333, 0.2189], ["Si", 0.3333, 0.6667, 0.2189], ["Si", 0.3333, 0.1667, 0.2189], ["Si", 0.5, 0.5, 0.2189], ["Si", 0.6667, 0.8333, 0.2189], ["Si", 0.5, 1.0, 0.2189], ["Si", 0.6667, 0.3333, 0.2189], ["Si", 0.8333, 0.6667, 0.2189], ["Si", 0.8333, 0.1667, 0.2189], ["C", 0.1667, 0.6667, 0.2326], ["C", 0.3333, 0.0, 0.2326], ["C", 0.1667, 0.1667, 0.2326], ["C", 0.3333, 0.5, 0.2326], ["C", 0.5, 0.8333, 0.2326], ["C", 0.5, 0.3333, 0.2326], ["C", 0.6667, 0.6667, 0.2326], ["C", 0.8333, 0.0, 0.2326], ["C", 0.6667, 0.1667, 0.2326], ["C", 0.8333, 0.5, 0.2326], ["C", 0.0, 0.8333, 0.2326], ["C", 0.0, 0.3333, 0.2326], ["H", 0.1667, 0.6667, 0.2559], ["H", 0.3333, 0.0, 0.2559], ["H", 0.1667, 0.1667, 0.2559], ["H", 0.3333, 0.5, 0.2559], ["H", 0.5, 0.8333, 0.2559], ["H", 0.5, 0.3333, 0.2559], ["H", 0.6667, 0.6667, 0.2559], ["H", 0.8333, 0.0, 0.2559], ["H", 0.6667, 0.1667, 0.2559], ["H", 0.8333, 0.5, 0.2559], ["H", 0.0, 0.8333, 0.2559], ["H", 0.0, 0.3333, 0.2559], ["O", 0.684, 0.5981, 0.8165], ["N", 0.9537, 0.4829, 0.6289], ["Si", 0.3461, 0.5451, 0.7695], ["O", 0.7129, 0.1237, 0.882], ["N", 0.5663, 0.779, 0.7262], ["Si", 0.2111, 0.968, 0.7572], ["Si", 0.6526, 0.4515, 0.6931], ["O", 0.0152, 0.9742, 0.8801], ["N", 0.1268, 0.6604, 0.679], ["O", 0.4608, 0.9345, 0.7674], ["Si", 0.9824, 0.2441, 0.9404], ["N", 0.8354, 0.1367, 0.6337], ["O", 0.8481, 0.1657, 0.9634], ["O", 0.2129, 0.1368, 0.9182], ["Si", 0.6974, 0.2351, 0.7302], ["Si", 0.2029, 0.3958, 0.8528], ["Dy", 0.8413, 0.3235, 0.8621], ["Si", 0.5024, 0.3251, 0.6428], ["O", 0.0301, 0.5222, 0.9682], ["O", 0.1301, 0.2861, 0.6307], ["N", 0.275, 0.6403, 0.6379], ["O", 0.7285, 0.8862, 0.8827], ["N", 0.0415, 0.3476, 0.8367], ["O", 0.989, 0.1576, 0.9123], ["O", 0.4112, 0.8544, 0.6859], ["N", 0.2023, 0.2501, 0.8662], ["Si", 0.4985, 0.8465, 0.9494], ["N", 0.6656, 0.2231, 0.7684], ["Si", 0.6733, 0.5311, 0.9509], ["N", 0.8504, 0.9764, 0.7354], ["O", 0.585, 0.5606, 0.6954], ["N", 0.5581, 0.0761, 0.7158], ["Si", 0.6791, 0.9923, 0.6454], ["O", 0.8163, 0.5476, 0.6785], ["Si", 0.9782, 0.6676, 0.6906], ["O", 0.8553, 0.7036, 0.6295], ["O", 0.8322, 0.7037, 0.8786], ["O", 0.5376, 0.005, 0.6342], ["O", 0.6585, 0.8421, 0.6319], ["O", 0.9471, 0.3566, 0.9236], ["O", 0.0681, 0.4067, 0.6725], ["Si", 0.021, 0.3082, 0.7002], ["O", 0.8149, 0.4632, 0.8999], ["Si", 0.7199, 0.7651, 0.815], ["Si", 0.1827, 0.1541, 0.9514], ["Si", 0.795, 0.3676, 0.7896], ["N", 0.0324, 0.1516, 0.7899], ["O", 0.4776, 0.9001, 0.864], ["N", 0.7437, 0.3739, 0.8238], ["O", 0.0637, 0.967, 0.7647], ["Si", 0.7161, 0.8052, 0.7463], ["N", 0.6999, 0.4004, 0.7249], ["O", 0.523, 0.4973, 0.9661], ["Si", 0.6181, 0.9516, 0.8852], ["Si", 0.7234, 0.5435, 0.8891], ["O", 0.9646, 0.6593, 0.7257], ["O", 0.1859, 0.8164, 0.769], ["O", 0.279, 0.974, 0.8447], ["Si", 0.1067, 0.1358, 0.8927], ["O", 0.0464, 0.6317, 0.9243], ["O", 0.6444, 0.3306, 0.6283], ["O", 0.1289, 0.3367, 0.726], ["O", 0.2132, 0.4045, 0.786], ["Si", 0.474, 0.593, 0.7139], ["Si", 0.8939, 0.4699, 0.9326], ["Dy", 0.2542, 0.1424, 0.8279], ["Si", 0.8105, 0.5629, 0.7428], ["O", 0.6444, 0.5537, 0.9179], ["N", 0.3261, 0.7001, 0.9601], ["N", 0.7324, 0.4062, 0.957], ["O", 0.458, 0.3228, 0.8184], ["O", 0.6922, 0.9704, 0.6829], ["N", 0.9905, 0.1421, 0.6836], ["Si", 0.3003, 0.6888, 0.6742], ["Si", 0.8455, 0.0677, 0.7059], ["O", 0.0024, 0.8251, 0.6784], ["N", 0.4076, 0.4832, 0.7431], ["N", 0.1405, 0.2911, 0.9603], ["N", 0.7672, 0.8519, 0.7821], ["O", 0.4941, 0.4661, 0.6311], ["O", 0.0395, 0.0103, 0.9652], ["Si", 0.5083, 0.0913, 0.7826], ["O", 0.2553, 0.0422, 0.7253], ["O", 0.2849, 0.6507, 0.7598], ["O", 0.8112, 0.6763, 0.9657], ["N", 0.0, 0.9971, 0.6323], ["Si", 0.9293, 0.9998, 0.7715], ["N", 0.3396, 0.7762, 0.8157], ["Si", 0.9952, 0.1449, 0.6466], ["O", 0.623, 0.8198, 0.965], ["Si", 0.316, 0.7882, 0.7794], ["O", 0.7377, 0.6658, 0.7422], ["O", 0.3555, 0.1761, 0.6311], ["O", 0.4594, 0.6255, 0.795], ["Si", 0.4262, 0.6797, 0.8265], ["O", 0.5048, 0.9887, 0.9648], ["Si", 0.3988, 0.9306, 0.837], ["Si", 0.6215, 0.4329, 0.8289], ["O", 0.3552, 0.5938, 0.6917], ["O", 0.5192, 0.0687, 0.817], ["O", 0.6151, 0.4404, 0.8649], ["Si", 0.8542, 0.8601, 0.8695], ["O", 0.5998, 0.7879, 0.8323], ["N", 0.3443, 0.553, 0.8513], ["O", 0.3294, 0.1783, 0.9669], ["O", 0.1451, 0.8491, 0.6304], ["Dy", 0.2277, 0.2518, 0.7502], ["Si", 0.0863, 0.5345, 0.6506], ["Si", 0.5483, 0.9158, 0.709], ["O", 0.1572, 0.818, 0.9664], ["Dy", 0.3808, 0.0633, 0.6865], ["O", 0.8391, 0.5232, 0.7745], ["Si", 0.0454, 0.3102, 0.8007], ["Si", 0.997, 0.8434, 0.6435], ["N", 0.8461, 0.2281, 0.7147], ["Si", 0.156, 0.679, 0.9519], ["O", 0.8652, 0.8671, 0.8344], ["O", 0.3471, 0.0966, 0.778], ["O", 0.9374, 0.3516, 0.7845], ["O", 0.5335, 0.8822, 0.9161], ["N", 0.5145, 0.2994, 0.6781]]}, "definitions": "The barrier for holes is the channel's valence edge less the insulator's, and that for electrons is the insulator's conduction edge less the channel's. By our own rule, the glass's valence edge passes over one filled level for every 20 anions, which in oxides usually puts it 0.2 to 0.7 eV under the highest, and with nitrogen can put it further. Its conduction edge passes over up to as many empty levels that are spread over fewer than ten atoms.", "run_times": ["r²SCAN and HSE06 on the channel's crystal in our DFT code (8 atoms): 8 s on 16 vCPUs (Intel Xeon).", "melt, quench and vibrations of the glass with PET-MAD, 6 runs (116 atoms): 1,328 to 1,406 s each on 4 vCPUs (Intel Xeon).", "r²SCAN relaxation of the glass in our DFT code, 6 runs (116 atoms): 171 to 316 s each on 16 vCPUs (Intel Xeon).", "levels of the glass in our DFT code, once with HSE06 and twice with dielectric-dependent PBE0, 6 runs (116 atoms): 232 to 389 s each on 16 vCPUs (Intel Xeon).", "melt and quench of the insulator on the channel with PET-MAD, 10 runs (289 atoms): 1,387 to 4,582 s each on 16 vCPUs (AMD EPYC).", "r²SCAN relaxation of the stack in our DFT code, 10 runs (385 atoms): 155 to 353 s each on 16 vCPUs (Intel Xeon)."]}